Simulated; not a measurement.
{"formula": "KTlCl4", "space_group": "I4_1/a", "property": "lattice thermal conductivity", "of": {"temperature_K": 600}, "method": {"name": "the phonons' Boltzmann equation with three-phonon, four-phonon and isotope scattering, and wave-like tunnelling between branches, on forces from r²SCAN+rVV10", "program": "The DFT code, phono3py 4.13 and FourPhonon 1.3, with our own scripts for the force constants", "known_error": "In our tests near 300 K, some in PBEsol, crystals that were too anharmonic for this method or had imaginary modes came out at 0.3 to 4 times the measured value."}, "notes": ["Wavevectors q are in the reciprocal axes of the conventional cell.", "The vibrations are calculated without spin–orbit coupling, which can shift them with such heavy atoms.", "The remaining notes are on the crystal's structure and ground state.", "The gap of a halide in r²SCAN+rVV10 is typically 25 to 35% too narrow, by our tests."], "caution": "Some of these results are doubtful; see the notes after them.", "structure": {"origin_choice": 2, "cell": {"a": 6.888, "c": 14.901}, "sites": [["K", "4a", 0, 0.25, 0.125], ["Tl", "4b", 0, 0.25, 0.625], ["Cl", "16f", 0.1733, 0.0037, 0.7138]], "relaxed_in": "r²SCAN+rVV10", "starting_structure": "a measured one from the Crystallography Open Database"}, "values": {"conductivity_W_per_m_K": null}, "ground_state": {"method": "r²SCAN+rVV10", "program": "dft", "energy_above_hull_meV_per_atom": 0, "magnetic_order": "none"}, "notes_on_the_results": {"notes": ["The conductivity isn't settled, since in displacements as large as thermal motion's at 600 K the cubic forces are 38.5% of the harmonic ones, and we trust force constants of the lattice at rest only up to 30%. The fitted force constants give no imaginary phonon.", "Its phonons' widths are on average 25.6% of their frequencies, counting none as over 100%, where we trust this perturbation theory only up to 8%. Without four-phonon scattering, whose calculated rates are unsure once they are so high, the mean width would be 13.3%. The solution itself came to 0.33 W/(m K), as a mean over directions. That and the figures below may be far off, and count as no values. In our tests, crystals that were too anharmonic mostly came out at 0.4 to 0.9 times their measured conductivities, but CuI at 4 times. The force constants were fitted to the forces in 118 randomly displaced supercells, with Born charges found by perturbation theory with r²SCAN.", "By direction, the solution came to 0.34 W/(m K) in the plane of a and b, and 0.30 along c.", "The heat capacity is 1.39 MJ/(m³ K). In displacements as large as classical thermal motion's, the cubic forces are 38% of the harmonic ones. The strongest bonds set that figure, which says little of a loosely held atom. Over all the modes, most of which carry little heat, the phonons' widths are on average 25.6% of their frequencies, and would be 13.3% without four-phonon scattering. Four-phonon collisions make 38% of the scattering of those that carry the heat.", "Half of the heat is carried by phonons below 19 cm⁻¹, and nine tenths below 101, in a spectrum that reaches 299 and whose widest gap runs from 176 to 265. Half is carried by free paths of over 4.2 nm, in modes that hold 0.57% of the heat capacity. Half is carried by phonons that are faster than 1.3 km/s, and half by those that live longer than 2.8 ps. These medians follow whichever modes still carry the heat, so more scattering can raise them.", "By frequency, in steps of 20 cm⁻¹ from zero, the shares of the heat are 52, 22, 4, 5, 7, 4 and 2%, with 3% above 140. By branch, counted from the lowest at each wavevector, the first 6 carry 26, 23, 23, 1, 1 and 1%, and the other 30 together 25%.", "These are the 8 modes with the largest shares of the heat on this mesh of 810 wavevectors, each with its number of equivalent wavevectors, its frequency, speed and lifetime, and their joint share: branch 3 at q = (1/9, 0, 0), ×4, 15 cm⁻¹, 2.7 km/s, 8.3 ps, 6.2%; branch 2 at q = (1/9, 0, 0), ×4, 8 cm⁻¹, 1.8 km/s, 14 ps, 4.6%; branch 3 at q = (1/9, 0, 1/5), ×8, 18 cm⁻¹, 2.4 km/s, 4.5 ps, 4.2%; branch 1 at q = (1/9, 0, 1/5), ×8, 9 cm⁻¹, 1.4 km/s, 11 ps, 3.4%; branch 1 at q = (1/9, 1/9, 0), ×4, 10 cm⁻¹, 1.7 km/s, 13 ps, 3.0%; branch 3 at q = (0, 0, 1/5), ×2, 12 cm⁻¹, 2.5 km/s, 11 ps, 2.8%; branch 1 at q = (1/9, 0, 0), ×4, 7 cm⁻¹, 1.3 km/s, 16 ps, 2.8%; branch 2 at q = (1/9, 0, 1/5), ×8, 11 cm⁻¹, 1.5 km/s, 7.0 ps, 2.5%. The modes nearest Γ also stand for the longer waves that the mesh misses, so their shares, and those of the lowest frequencies, depend on the mesh. The four-phonon rates are sampled at random, so the lifetime and share of a mode that is scattered mostly that way can be far off.", "It would be 24% higher without four-phonon scattering, the same with one isotope of each element, and the same by relaxation times, which treat every collision as resisting the flow. Tunnelling between modes gives 65% of it, or 0.21 W/(m K), which is left out of the shares of the heat above. Our own correction for the longest sound waves, which phono3py's mesh samples poorly, gives 5% of the conductivity. In grains of 100 nm, whose walls scatter every phonon, it is 0.32 W/(m K), or 97% as much. That includes 0.21 W/(m K) of tunnelling, which was calculated again with the walls' scattering added to the modes' widths. Of the heat in those grains, tunnelling aside, half is carried below 21 cm⁻¹ and nine tenths below 105, and the lowest three branches carry 69%. With tunnelling, the conductivity within such a grain is 0.33 W/(m K) along a, 0.33 along b and 0.29 along c. Tunnelling isn't calculated again for the mean values without four-phonon scattering and with one isotope of each element, but is held at 0.21 W/(m K).", "By the fitted force constants, the lowest optical mode at Γ is 34 cm⁻¹, moving the atoms mostly along c, with 79% of its kinetic energy on Tl and 16% on Cl; and the lowest mode of the waves that double the cell, at the zone-boundary point q = (0, 0, 1), is 24 cm⁻¹, moving the atoms mostly perpendicular to c, with 59% of its kinetic energy on Tl and 32% on Cl. Under 40 cm⁻¹ the fit can be off by tens of cm⁻¹, and can hide a weak instability. A mode can be low because its atoms are heavy, so these shares needn't show which atom is held most loosely.", "At 600 K its phonons are strongly damped. Heat then also shifts their frequencies, which is left out, and can change the value by a third or more.", "A separate calculation of its harmonic spectrum, by frozen waves, found no imaginary mode at its own wavevectors.", "The remaining notes are on the crystal's structure and ground state.", "Only estimates put some other structures of this formula higher, so one may still be lower. They rest on stored DFT results in the DFT code's r²SCAN, shifted by a fit to the scale of the DFT code's r²SCAN+rVV10. Only the shift depends on structures that a learned potential relaxed."]}, "run_times": {"this_property": ["Drawing of randomly displaced supercells: 2 s on 4 vCPUs (Intel Xeon).", "r²SCAN+rVV10 single point, 78 runs: from 6 s (48 atoms, 4 k-points) to 15 s (60 atoms, 4 k-points) on 16 vCPUs, summing to 13 min.", "r²SCAN+rVV10 single point, 44 runs: from 11 s (36 atoms, 2 k-points) to 22 s (36 atoms, 4 k-points) on 4 vCPUs (AMD EPYC), summing to 13 min.", "r²SCAN DFPT permittivity and Born charges with their ground state (12 atoms, 4×4×4 k-mesh, further k-points of its own for the field's response): 13 s on 16 vCPUs (Intel Xeon).", "phono3py and FourPhonon, phonon Boltzmann transport with three-phonon scattering and randomly sampled four-phonon processes, after a fit of force constants to given forces (12 atoms, 810 three-phonon q-points): 4.7 min on 16 vCPUs (Intel Xeon).", "Together these used 5.7 vCPU-hours."]}}